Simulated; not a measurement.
{"formula": "K2MgPb", "space_group": "Cmcm", "property": "band gap", "method": {"name": "HSE06, without phonons or spin–orbit coupling, but for the values that name the coupling", "program": "dft", "known_error": "In our tests HSE06 closed several narrow gaps, of up to 0.3 eV, and an optical one of 0.75 eV. A zero can also be false where the real crystal has a lower symmetry."}, "notes": ["The remaining notes are on the crystal's structure and ground state.", "The ground state's two gaps alone don't show whether spin–orbit coupling has inverted the bands."], "values": {"band_gap_eV": 0.0, "band_gap_with_spin_orbit_eV": 0.0}, "structure": {"cell": {"a": 11.112, "b": 8.805, "c": 6.538}, "sites": [["K", "8g", 0.1717, 0.3621, 0.25], ["Mg", "4a", 0, 0, 0], ["Pb", "4c", 0, 0.7371, 0.25]], "relaxed_in": "r²SCAN", "starting_structure": "a calculated one, made by putting other elements into a structure from the Materials Project or the Crystallography Open Database and relaxing it with the learned potential PET-OMat"}, "ground_state": {"method": "r²SCAN", "program": "dft", "energy_above_hull_meV_per_atom": 0, "band_gap_eV": 0.09, "band_gap_with_spin_orbit_eV": 0.11, "magnetic_order": "none"}, "notes_on_the_results": {"notes": ["The bands touch, cross or nearly do, so any gap is under 0.05 eV.", "The band edges aren't followed once the gap has closed, so how far the bands overlap or have crossed is unknown.", "When HSE06 is made self-consistent with spin–orbit coupling, any gap is still under 0.05 eV."]}, "run_times": {"this_property": ["HSE06 single point with band energies (8 atoms, 54 k-points, bands at 8 k-points): 19 s on 16 vCPUs (AMD EPYC).", "HSE06+SOC single point with band energies (8 atoms, 54 k-points, bands at 2 k-points): 1.8 min on 32 vCPUs (Intel Xeon).", "r²SCAN+SOC single point with band energies (8 atoms, 105 k-points, with a search for the band edges over many further k-points): 13 s on 16 vCPUs (AMD EPYC).", "Together these used 67 vCPU-minutes.", "Of these, the runs added for a study of the band edges with spin–orbit coupling (methods run: r²SCAN+SOC) used 3.5 vCPU-minutes.", "A calculation may also rest on runs that weren't added for it."]}}